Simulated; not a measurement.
{"formula": "Mg2GeO4", "space_group": "Fd-3m", "property": "surface energy and band edges", "of": {"face": "(1 0 0)", "termination": "half a plane of Mg2O4, with Ge at 1.03 Å beneath it as cut"}, "method": {"name": "r²SCAN on a slab, with HSE06 for the band edges that are marked so", "program": "dft", "known_error": "In our tests on ten faces, ionisation energies were on average 0.4 eV off in HSE06 and 0.8 in r²SCAN, and up to 1.1 and 1.7 too low (MgO), and seven faces' affinities 0.3 and 0.4 eV off on average, and up to 0.9 and 1.2; the surface energy is untested."}, "notes": ["The band edges are the crystal's own, and leave out the face's states in the gap.", "The cut leaves half of one plane on each side, and a face that ends in a whole plane can have very different values.", "The cut breaks 23.5 Mg–O (2.06 Å) and 5.9 Ge–O (1.78 Å) bonds per nm², for the two new faces together.", "The slab is bare and stoichiometric. A learned potential (PET-OMat) chose its cut and starting positions, from which r²SCAN relaxed it, with its middle held. A reconstruction may have been missed.", "The remaining notes are on the crystal's structure and ground state.", "The measured crystal that matches it was made under high pressure, and may be only metastable at normal pressure.", "The gap in r²SCAN is typically 20 to 30% too narrow, by our tests."], "caution": "Some of these results are doubtful; see the notes after them.", "values": {"surface_energy_J_per_m2": 1.66, "ionisation_energy_eV": 9.16, "electron_affinity_eV": 5.04, "ionisation_energy_hse06_eV": 10.02, "electron_affinity_hse06_eV": 4.8, "gap_at_face_eV": 2.66, "filled_surface_states_above_valence_top_eV": 1.46, "tensile_surface_stress_averaged_over_directions_N_per_m": -0.5, "outer_atoms_move_out_from_slab_middle_A": {"O": 0.14, "Mg": -0.44}}, "structure": {"origin_choice": 2, "cell": {"a": 8.248}, "sites": [["Mg", "16c", 0, 0, 0], ["Ge", "8b", 0.375, 0.375, 0.375], ["O", "32e", 0.2502, 0.2502, 0.2502]], "relaxed_in": "r²SCAN", "starting_structure": "a measured one from the Crystallography Open Database", "slab": {"atoms": 70, "thickness_A": 20.6, "surface_cell": {"a": 5.83, "b": 5.83, "gamma": 90.0}}}, "ground_state": {"method": "r²SCAN", "program": "dft", "energy_above_hull_meV_per_atom": 0, "magnetic_order": "none"}, "notes_on_the_results": {"notes": ["Relaxing forms new Ge–O bonds of 1.70 Å in place of severed ones.", "It moves O atoms by up to 2.5 Å, so the values are of a face that has rearranged, and may no longer end as it was cut.", "Those states suggest that broken Ge–O bonds are left dangling, and a face that rebonds can have a far lower energy and other band edges.", "The remaining notes are on the crystal's structure and ground state.", "Learned potentials relaxed some other structures of this formula and put them higher, and DFT didn't calculate them, so one may still be lower."]}, "run_times": {"this_property": ["The learned potential PET-OMat, first guess at the structure, which DFT may not use (14 atoms): 8 s on 4 vCPUs (AMD EPYC).", "The learned potential PET-OMat, screening and relaxations of candidate slabs, 4 runs (at most 128 atoms): from 77 s (1 face) to 5.3 min (8 faces) on 16 vCPUs (AMD EPYC), summing to 11 min.", "r²SCAN relaxation in a fixed cell, 6 runs (cell with vacuum): from 47 s (42 atoms, 9 k-points, 5 steps) to 9.4 min (140 atoms, 6 k-points, 7 steps) on 16 vCPUs, summing to 21 min.", "r²SCAN single point, 9 runs (cell with vacuum): from 21 s (56 atoms, 12 k-points) to 14 min (112 atoms, 60 k-points) on 16 vCPUs, summing to 29 min.", "r²SCAN single point, 7 runs: from 7 s (14 atoms, 96 k-points) to 1.9 min (14 atoms, 1,620 k-points) on 4 vCPUs (AMD EPYC), summing to 4.0 min.", "r²SCAN single point with band energies, 3 runs (cell with vacuum): from 3.0 min (84 atoms, 12 k-points, bands at 22 k-points) to 8.5 min (140 atoms, 8 k-points, bands at 18 k-points) on 16 vCPUs, summing to 17 min.", "r²SCAN single point with band energies (14 atoms, 4×4×4 k-mesh, bands at 1 k-point): 4 s on 4 vCPUs (AMD EPYC).", "HSE06 single point, 4 runs: from 6 s (14 atoms, 4×4×4 k-mesh) to 62 min (84 atoms, 6 k-points, cell with vacuum) on 16 vCPUs (AMD EPYC), summing to 72 min.", "Together these used 40 vCPU-hours.", "These runs were for 4 cuts of its faces together."]}}